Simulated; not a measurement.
{"formula": "LiV2O5", "space_group": "Pmn2_1", "property": "electric field gradients and quadrupole couplings", "method": {"name": "r²SCAN+U (U = 1 eV on V)", "program": "dft", "known_error": "In our tests on 74 crystals, none a known magnet or with a U, 83 quadrupole couplings lay typically 10% from the measured ones, but small ones can be far off, and in four salts with nearly degenerate d orbitals Fe's Mössbauer splittings were mostly 1.6 to 3 times too large."}, "notes": ["The gradients are for atoms at rest. Vzz is the tensor's principal value of largest size. A coupling is the size of eQVzz/h, for the isotope's tabulated quadrupole moment Q (Stone, IAEA, INDC(NDS)-0833, 2021). A site's number counts its element's sites in the structure's order.", "The gradients are those of the magnetic state, whose order, uneven filling of the orbitals or slight distortion can give a site a gradient or an asymmetry that the structure's symmetry forbids. Where it makes a site's atoms differ, the largest is given. An NQR line leaves out the hyperfine field of that order, which would split it.", "The remaining notes are on the crystal's structure and ground state.", "r²SCAN+U can choose the wrong magnetic order, or give one to a crystal that really has none.", "A U can give moments to a compound with one d electron that really has none, as it does the metal SrVO₃, and VO₂, whose ions really pair."], "caution": "Some of these results are doubtful; see the notes after them.", "values": {"sites": {"Li": {"Vzz_1e21_V_per_m2": -0.076, "asymmetry": 0.39, "isotope": "7Li", "quadrupole_coupling_size_MHz": 0.074, "highest_NQR_line_MHz": 0.038}, "V1": {"Vzz_1e21_V_per_m2": 7.22, "asymmetry": 0.17, "Vzz_axis": "along b (towards a neighbouring O)", "isotope": "51V", "quadrupole_coupling_size_MHz": 9.08, "highest_NQR_line_MHz": 1.94}, "V2": {"Vzz_1e21_V_per_m2": -2.71, "asymmetry": 0.55, "Vzz_axis": "towards a neighbouring O", "isotope": "51V", "quadrupole_coupling_size_MHz": 3.4, "highest_NQR_line_MHz": 0.706}, "O1": {"Vzz_1e21_V_per_m2": 0.51, "asymmetry": 0.66, "isotope": "17O", "quadrupole_coupling_size_MHz": 0.314, "highest_NQR_line_MHz": 0.088}, "O2": {"Vzz_1e21_V_per_m2": -1.06, "asymmetry": 0.61, "isotope": "17O", "quadrupole_coupling_size_MHz": 0.656, "highest_NQR_line_MHz": 0.185}, "O3": {"Vzz_1e21_V_per_m2": 4.02, "asymmetry": 0.92, "isotope": "17O", "quadrupole_coupling_size_MHz": 2.49, "highest_NQR_line_MHz": 0.666}, "O4": {"Vzz_1e21_V_per_m2": -2.86, "asymmetry": 0.89, "isotope": "17O", "quadrupole_coupling_size_MHz": 1.77, "highest_NQR_line_MHz": 0.476}, "O5": {"Vzz_1e21_V_per_m2": -3.94, "asymmetry": 0.35, "isotope": "17O", "quadrupole_coupling_size_MHz": 2.44, "highest_NQR_line_MHz": 0.714}}}, "structure": {"cell": {"a": 3.522, "b": 4.712, "c": 11.373}, "sites": [["Li", "2a", 0, 0.1918, 0], ["V", "2a", 0, 0.3599, 0.4009], ["V", "2a", 0, 0.416, 0.7009], ["O", "2a", 0, 0.0205, 0.4277], ["O", "2a", 0, 0.0791, 0.6944], ["O", "2a", 0, 0.4593, 0.2311], ["O", "2a", 0, 0.4949, 0.8761], ["O", "2a", 0, 0.5257, 0.5536]], "relaxed_in": "r²SCAN+U (U = 1 eV on V)", "starting_structure": "a calculated one from the Materials Project"}, "ground_state": {"method": "r²SCAN+U", "program": "dft", "energy_above_hull_meV_per_atom": 52, "magnetic_order": "antiferromagnetic"}, "notes_on_the_results": {"notes": ["By Löwdin's projections, V1's d orbitals hold 3.26 electrons, and dxy + dx²−y² − (dxz + dyz)/2 − dz² is +0.31, with z along the axis of Vzz; V2's d orbitals hold 3.22 electrons, and dxy + dx²−y² − (dxz + dyz)/2 − dz² is +0.04, with z along the axis of Vzz. These counts move charge from anions to cations, so they compare only between sites with like neighbours, and to about 0.03 electron. A positive imbalance makes Vzz more positive, but uneven p orbitals, which aren't counted, often outweigh it.", "Where the asymmetry is near 1, Vzz's sign and axis say little.", "The remaining notes are on the crystal's structure and ground state.", "The crystal lies 52 meV per atom above another structure of this formula, one from the Materials Project in space group Pnma.", "The electrons with a U may settle in several states, and this is the lowest that a search found in this cell."]}, "run_times": {"this_property": ["r²SCAN+U single point with electric field gradients (32 atoms, 96 k-points, spin-polarised): 68 s on 16 vCPUs (AMD EPYC).", "r²SCAN+U single point (32 atoms, 96 k-points, spin-polarised): 97 s on 16 vCPUs (AMD EPYC).", "Together these used 44 vCPU-minutes."]}}